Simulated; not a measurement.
{"formula": "Fe2Co8Ni", "space_group": "C2/m", "property": "Bader charges", "method": {"name": "r²SCAN, with Bader's analysis of the density", "program": "our DFT code", "known_error": "In our tests on over 100 crystals, our DFT code's and VASP's mean charges of an element differed by 0.01 e in the median, and by about 0.3 e at most, in perchlorates, where our DFT code's match a calculation with all the electrons."}, "notes": ["Sites are numbered by element in the order of the structure's list, and are given only where an element's atoms differ by 0.05 e or more.", "A Bader charge is not an oxidation state: in a salt it's usually smaller, and in an alloy it also counts how the atoms share the space.", "Our own script averages the atoms' charges, and gives any maximum of the density on a bond between two like atoms of a non-metal or metalloid to those atoms.", "Electrons between the atoms, as in an electride, count as an atom's unless the density has a maximum there.", "The remaining notes are on the crystal's structure and ground state.", "r²SCAN puts the magnetic metals Cr, Fe and Co too low in energy beside many of their compounds, so one that has been made can seem unstable, most of all where that element is among its competing phases.", "r²SCAN can give a metal moments that are too large, or that the real one lacks, and can choose the wrong order."], "structure": {"cell": {"a": 16.391, "b": 2.49, "c": 6.116, "beta": 104.59}, "sites": [["Fe", "4i", 0.2756, 0, 0.1926], ["Co", "4i", 0.0869, 0, 0.718], ["Co", "4i", 0.1801, 0, 0.4397], ["Co", "4i", 0.3663, 0, 0.9201], ["Co", "4i", 0.4533, 0, 0.6405], ["Ni", "2a", 0, 0, 0]], "relaxed_in": "r²SCAN", "starting_structure": "a calculated one from the Alexandria database"}, "values": {"mean_charges_e": {"Fe": 0.2, "Co": -0.03, "Ni": -0.18}, "charges_of_unlike_sites_e": {"Co1": -0.04, "Co2": -0.08, "Co3": -0.03, "Co4": 0.04}, "mean_basin_volumes_Å3": {"Fe": 11.0, "Co": 11.0, "Ni": 10.9}}, "ground_state": {"method": "r²SCAN", "program": "our DFT code", "energy_above_hull_meV_per_atom": 93, "magnetic_order": "ferromagnetic"}, "run_times": {"this_property": ["Our DFT code, r²SCAN single point with Bader charges (11 atoms, 784 k-points, spin-polarised): 2.9 min on 16 vCPUs (Intel Xeon)."]}}